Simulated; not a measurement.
{"material": "amorphous Fe₆₅Hf₁₉B₁₆", "nominal_atomic_percent": {"B": 16.0, "Fe": 65.0, "Hf": 19.0}, "how_its_cells_were_made": "The learned potential PET-OMat-S 1.0 cooled 4 melts of about 100 atoms (starting temperature 3700 to 4200 K) at 100 to 120 K/ps, with its pressure corrected to DFT's, to 45% of their starting temperature, and then to 300 K in a few ps. VASP, in r²SCAN at one k-point, with collinear spin from a ferromagnetic start, then relaxed each glass's atoms and volume at 0 K. So fast a quench leaves more disorder than a real glass has, and the composition may really crystallise or unmix.", "cell": "Number 4 of 4. One cell's values scatter about the glass's.", "atoms_in_the_cell": {"B": 16, "Fe": 65, "Hf": 19}, "structure": {"method": "A learned potential's quench, relaxed in r²SCAN by VASP.", "cubic_cell_side_angstrom": 10.784, "positions_angstrom": {"B": [[0.23, 4.35, 2.83], [4.22, 4.6, 3.16], [6.94, 1.48, 8.8], [4.89, 0.38, 5.58], [1.33, 0.2, 5.65], [6.98, 5.36, 5.28], [7.07, 9.15, 6.7], [8.37, 5.97, 4.27], [2.25, 9.53, 5.7], [1.38, 6.86, 0.57], [9.92, 3.72, 1.57], [3.64, 4.14, 4.82], [4.86, 5.14, 8.09], [4.63, 7.45, 10.46], [10.48, 10.27, 0.06], [5.96, 9.04, 8.1]], "Fe": [[3.96, 2.4, 3.44], [4.62, 1.25, 1.29], [7.97, 3.05, 9.62], [6.53, 2.05, 0.24], [2.62, 6.33, 7.63], [8.77, 9.01, 0.2], [0.22, 9.52, 6.57], [9.9, 2.57, 8.42], [10.48, 0.68, 4.66], [9.9, 10.71, 2.11], [3.55, 5.24, 9.79], [8.04, 3.74, 4.06], [2.93, 8.81, 3.6], [8.63, 2.0, 1.54], [0.46, 4.06, 6.99], [4.42, 2.37, 6.04], [9.06, 4.81, 8.32], [1.85, 2.58, 8.71], [10.48, 2.41, 3.09], [5.89, 0.31, 7.39], [6.53, 8.07, 9.86], [7.94, 6.63, 0.78], [6.06, 7.94, 1.25], [0.82, 4.87, 1.06], [10.47, 4.73, 4.71], [8.01, 9.41, 8.64], [5.11, 3.77, 1.45], [7.61, 4.05, 1.44], [0.13, 6.48, 7.07], [9.47, 2.73, 5.67], [3.21, 4.02, 7.24], [8.37, 0.99, 3.85], [3.64, 6.45, 4.2], [10.64, 0.13, 8.78], [6.45, 2.15, 2.81], [5.66, 3.88, 4.5], [3.07, 0.3, 4.69], [9.08, 8.17, 6.97], [10.02, 7.25, 4.99], [8.99, 9.57, 4.9], [6.08, 10.63, 9.89], [0.41, 1.42, 6.97], [4.84, 5.55, 6.03], [4.85, 10.74, 3.4], [3.19, 0.93, 10.24], [2.21, 4.3, 3.19], [5.34, 8.31, 3.43], [0.56, 9.32, 3.97], [2.29, 8.68, 7.73], [4.61, 7.2, 8.47], [0.81, 8.91, 1.33], [8.83, 5.44, 6.17], [1.78, 7.59, 5.55], [1.98, 5.27, 5.5], [4.16, 9.46, 9.09], [9.32, 5.48, 2.52], [9.31, 4.67, 10.68], [7.23, 7.64, 5.03], [8.57, 0.58, 10.2], [8.74, 6.87, 9.3], [6.7, 10.09, 4.85], [1.74, 10.05, 10.12], [10.18, 6.88, 0.65], [6.52, 1.66, 5.14], [2.61, 7.66, 10.0]], "Hf": [[8.54, 0.53, 6.9], [3.57, 6.27, 1.5], [0.1, 1.97, 0.05], [6.22, 5.27, 10.18], [8.73, 8.12, 2.81], [4.56, 8.71, 6.07], [4.72, 2.68, 9.09], [0.86, 5.13, 9.39], [6.92, 3.52, 7.08], [1.0, 6.76, 3.08], [2.97, 0.46, 7.43], [1.71, 2.59, 5.1], [2.75, 3.23, 0.75], [1.92, 0.63, 2.43], [6.98, 10.46, 1.71], [6.84, 6.73, 7.43], [3.88, 9.41, 1.05], [6.34, 5.85, 2.93], [0.07, 8.3, 9.24]]}}, "density": {"method": "The volume that VASP's r²SCAN gave after the learned potential's quench.", "known_error": "Against 31 measured amorphous metals it was 3% high on average, and its root-mean-square error in a change was 9%.", "g_per_cm3": 9.53}}